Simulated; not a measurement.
{"series": "Adatoms at an A step (with a square microfacet) of Pd(111)", "what_changes": "the adatom", "about": "These values are gathered from the members' own records, and the series may have further members that aren't given here. A pair of members is compared in the methods that have both. The methods disagree on it if two put it in opposite orders, each by more than any stated margin, and it's otherwise too close to tell if one is within that margin. Signs are counted likewise. A percentage is null where the mean size is within the margin. Agreement between methods doesn't show that they're right.", "quantities": [{"quantity": "barrier for hopping along the step's foot, in eV", "methods_and_checks": ["Plane-wave PAW in the DFT code. Sites and paths were searched on a learned potential that was corrected to each member's first method, and were converged in every semilocal one, while any hybrid's values are single points. The steps lie only four to six rows apart, and wider terraces weren't tried. That, the slab's thinness and its k-mesh can each move a small value by a large part of itself. A barrier for hopping is the highest saddle on the lowest route that was found from the adatom's lowest site to a copy of it, less that site's energy. Against 5 measured barriers along steps, r²SCAN+rVV10's median error is 35% (0.27 eV), and against 10 measured Ehrlich–Schwoebel barriers it is 0.15 eV (120% of their mean size), with 0.68 eV the worst. PBEsol's are 39% and 136%, and RPBE's 30% and 98%. Always guessing the median measured value would err by 18% and 0.05 eV (44%), so both miss our marks. It was noticed afterwards that one measured descent probably counts from a trap at the step's brink. Counted so, r²SCAN+rVV10's median error falls to 0.10 eV (85%), which still misses. Real steps have kinks, at which descent can be easier."], "members": [{"member": "Mg", "note": "Its own record lists a doubt.", "PBEsol": 0.319, "r²SCAN+rVV10": 0.308, "RPBE": 0.317}, {"member": "Al", "note": "Its own record lists a doubt, and the adatom is only metastable on the surface.", "PBEsol": 0.608, "r²SCAN+rVV10": 0.592, "RPBE": 0.59}, {"member": "Ti", "note": "Its own record lists a doubt, and the adatom is only metastable on the surface.", "PBEsol": 0.671, "r²SCAN+rVV10": 0.652, "RPBE": 0.629}, {"member": "Cr", "note": "Its own record lists a doubt.", "PBEsol": 0.54, "r²SCAN+rVV10": 0.401, "RPBE": 0.443}, {"member": "Mn", "note": "Its own record lists a doubt.", "PBEsol": 0.464, "r²SCAN+rVV10": 0.378, "RPBE": 0.383}, {"member": "Fe", "note": "Its own record lists a doubt, and the adatom is only metastable on the surface.", "PBEsol": 0.652, "r²SCAN+rVV10": 0.586, "RPBE": 0.563}, {"member": "Co", "note": "Its own record lists a doubt, and the adatom is only metastable on the surface.", "PBEsol": 0.659, "r²SCAN+rVV10": 0.505, "RPBE": 0.543}, {"member": "Ni", "note": "Its own record lists a doubt.", "PBEsol": 0.609, "r²SCAN+rVV10": 0.498, "RPBE": 0.494}, {"member": "Cu", "note": "Its own record lists a doubt.", "PBEsol": 0.497, "r²SCAN+rVV10": 0.463, "RPBE": 0.402}, {"member": "Zn", "note": "Its own record lists a doubt.", "PBEsol": 0.468, "r²SCAN+rVV10": 0.444, "RPBE": 0.389}, {"member": "Zr", "note": "Its own record lists a doubt, and the adatom is only metastable on the surface.", "PBEsol": 0.58, "r²SCAN+rVV10": 0.555, "RPBE": 0.555}, {"member": "Nb", "note": "Its own record lists a doubt, and the adatom is only metastable on the surface.", "PBEsol": 0.808, "r²SCAN+rVV10": 0.795, "RPBE": 0.762}, {"member": "Mo", "note": "Its own record lists a doubt, and the adatom is only metastable on the surface.", "PBEsol": 0.883, "r²SCAN+rVV10": 0.746, "RPBE": 0.796}, {"member": "Ru", "note": "Its own record lists a doubt, and the adatom is only metastable on the surface.", "PBEsol": 0.727, "r²SCAN+rVV10": 0.576, "RPBE": 0.568}, {"member": "Rh", "note": "Its own record lists a doubt, and the adatom is only metastable on the surface.", "PBEsol": 0.688, "r²SCAN+rVV10": 0.579, "RPBE": 0.548}, {"member": "Pd", "note": "Its own record lists a doubt.", "PBEsol": 0.52, "r²SCAN+rVV10": 0.455, "RPBE": 0.401}, {"member": "Ag", "note": "Its own record lists a doubt.", "PBEsol": 0.331, "r²SCAN+rVV10": 0.295, "RPBE": 0.243}, {"member": "In", "note": "Its own record lists a doubt.", "PBEsol": 0.34, "r²SCAN+rVV10": 0.314, "RPBE": 0.268}, {"member": "Sn", "note": "Its own record lists a doubt.", "PBEsol": 0.421, "r²SCAN+rVV10": 0.387, "RPBE": 0.359}, {"member": "Sb", "note": "Its own record lists a doubt.", "PBEsol": 0.542, "r²SCAN+rVV10": 0.509, "RPBE": 0.487}, {"member": "Hf", "note": "Its own record lists a doubt, and the adatom is only metastable on the surface.", "PBEsol": 0.633, "r²SCAN+rVV10": 0.618, "RPBE": 0.604}, {"member": "Ta", "note": "Its own record lists a doubt, and the adatom is only metastable on the surface.", "PBEsol": 0.87, "r²SCAN+rVV10": 0.866, "RPBE": 0.829}, {"member": "W", "note": "Its own record lists a doubt, and the adatom is only metastable on the surface.", "PBEsol": 0.984, "r²SCAN+rVV10": 1.008, "RPBE": 0.928}, {"member": "Ir", "note": "Its own record lists a doubt, and the adatom is only metastable on the surface.", "PBEsol": 0.855, "r²SCAN+rVV10": 0.716, "RPBE": 0.683}, {"member": "Pt", "note": "Its own record lists a doubt, and the adatom is only metastable on the surface.", "PBEsol": 0.684, "r²SCAN+rVV10": 0.595, "RPBE": 0.551}, {"member": "Au", "note": "Its own record lists a doubt.", "PBEsol": 0.441, "r²SCAN+rVV10": 0.392, "RPBE": 0.333}, {"member": "Bi", "note": "Its own record lists a doubt.", "PBEsol": 0.417, "r²SCAN+rVV10": 0.392, "RPBE": 0.371}], "agreement": {"margin": 0.02, "all methods": {"on_each_member's_sign": {"agree": 27, "disagree": 0}, "on_each_pair's_order": {"agree": 288, "disagree": 19, "too_close_to_tell": 44}}, "r²SCAN+rVV10 against PBEsol": {"on_each_member's_sign": {"agree": 27, "disagree": 0}, "on_each_pair's_order": {"agree": 299, "disagree": 12, "too_close_to_tell": 40}, "mean_difference": -0.0587, "mean_absolute_difference_as_percent_of_the_mean_size": 10.1, "mean_absolute_difference_in_changes_between_members_as_percent_of_their_mean_size": 28.4}, "RPBE against PBEsol": {"on_each_member's_sign": {"agree": 27, "disagree": 0}, "on_each_pair's_order": {"agree": 298, "disagree": 14, "too_close_to_tell": 39}, "mean_difference": -0.0804, "mean_absolute_difference_as_percent_of_the_mean_size": 13.4, "mean_absolute_difference_in_changes_between_members_as_percent_of_their_mean_size": 24.5}}}, {"quantity": "Ehrlich–Schwoebel barrier, by a hop, in eV", "methods_and_checks": ["Plane-wave PAW in the DFT code. Sites and paths were searched on a learned potential that was corrected to each member's first method, and were converged in every semilocal one, while any hybrid's values are single points. The steps lie only four to six rows apart, and wider terraces weren't tried. That, the slab's thinness and its k-mesh can each move a small value by a large part of itself. An Ehrlich–Schwoebel barrier is the descent's saddle less that of the terrace's hop. Against 5 measured barriers along steps, r²SCAN+rVV10's median error is 35% (0.27 eV), and against 10 measured Ehrlich–Schwoebel barriers it is 0.15 eV (120% of their mean size), with 0.68 eV the worst. PBEsol's are 39% and 136%, and RPBE's 30% and 98%. Always guessing the median measured value would err by 18% and 0.05 eV (44%), so both miss our marks. It was noticed afterwards that one measured descent probably counts from a trap at the step's brink. Counted so, r²SCAN+rVV10's median error falls to 0.10 eV (85%), which still misses. Real steps have kinks, at which descent can be easier."], "members": [{"member": "Mg", "note": "Its own record lists a doubt.", "PBEsol": 0.552, "r²SCAN+rVV10": 0.598, "RPBE": 0.493}, {"member": "Al", "note": "Its own record lists a doubt, and the adatom is only metastable on the surface.", "PBEsol": 0.549, "r²SCAN+rVV10": 0.559, "RPBE": 0.477}, {"member": "Ti", "note": "Its own record lists a doubt, and the adatom is only metastable on the surface.", "PBEsol": 1.063, "r²SCAN+rVV10": 1.18, "RPBE": 1.089}, {"member": "Cr", "note": "Its own record lists a doubt.", "PBEsol": 0.597, "r²SCAN+rVV10": 0.569, "RPBE": 0.494}, {"member": "Mn", "note": "Its own record lists a doubt.", "PBEsol": 0.577, "r²SCAN+rVV10": 0.636, "RPBE": 0.498}, {"member": "Fe", "note": "Its own record lists a doubt, and the adatom is only metastable on the surface.", "PBEsol": 0.685, "r²SCAN+rVV10": 0.787, "RPBE": 0.631}, {"member": "Co", "note": "Its own record lists a doubt, and the adatom is only metastable on the surface.", "PBEsol": 0.554, "r²SCAN+rVV10": 0.564, "RPBE": 0.476}, {"member": "Ni", "note": "Its own record lists a doubt.", "PBEsol": 0.548, "r²SCAN+rVV10": 0.607, "RPBE": 0.479}, {"member": "Cu", "note": "Its own record lists a doubt.", "PBEsol": 0.402, "r²SCAN+rVV10": 0.466, "RPBE": 0.322}, {"member": "Zn", "note": "Its own record lists a doubt.", "PBEsol": 0.285, "r²SCAN+rVV10": 0.351, "RPBE": 0.196}, {"member": "Zr", "note": "Its own record lists a doubt, and the adatom is only metastable on the surface.", "PBEsol": 1.235, "r²SCAN+rVV10": 1.328, "RPBE": 1.209}, {"member": "Nb", "note": "Its own record lists a doubt, and the adatom is only metastable on the surface.", "PBEsol": 1.539, "r²SCAN+rVV10": 1.467, "RPBE": 1.457}, {"member": "Mo", "note": "Its own record lists a doubt, and the adatom is only metastable on the surface.", "PBEsol": 1.202, "r²SCAN+rVV10": 0.733, "RPBE": 0.901}, {"member": "Ru", "note": "Its own record lists a doubt, and the adatom is only metastable on the surface.", "PBEsol": 0.747, "r²SCAN+rVV10": 0.802, "RPBE": 0.64}, {"member": "Rh", "note": "Its own record lists a doubt, and the adatom is only metastable on the surface.", "PBEsol": 0.656, "r²SCAN+rVV10": 0.674, "RPBE": 0.559}, {"member": "Pd", "note": "Its own record lists a doubt.", "PBEsol": 0.495, "r²SCAN+rVV10": 0.6, "RPBE": 0.402}, {"member": "Ag", "note": "Its own record lists a doubt.", "PBEsol": 0.362, "r²SCAN+rVV10": 0.439, "RPBE": 0.268}, {"member": "In", "note": "Its own record lists a doubt.", "PBEsol": 0.373, "r²SCAN+rVV10": 0.402, "RPBE": 0.276}, {"member": "Sn", "note": "Its own record lists a doubt.", "PBEsol": 0.635, "r²SCAN+rVV10": 0.68, "RPBE": 0.555}, {"member": "Sb", "note": "Its own record lists a doubt.", "PBEsol": 0.849, "r²SCAN+rVV10": 0.913, "RPBE": 0.789}, {"member": "Hf", "note": "Its own record lists a doubt, and the adatom is only metastable on the surface.", "PBEsol": 1.269, "r²SCAN+rVV10": 1.391, "RPBE": 1.228}, {"member": "Ta", "note": "Its own record lists a doubt, and the adatom is only metastable on the surface.", "PBEsol": 1.626, "r²SCAN+rVV10": 1.685, "RPBE": 1.584}, {"member": "Ir", "note": "Its own record lists a doubt, and the adatom is only metastable on the surface.", "PBEsol": 0.679, "r²SCAN+rVV10": 0.64, "RPBE": 0.55}, {"member": "Pt", "note": "Its own record lists a doubt, and the adatom is only metastable on the surface.", "PBEsol": 0.491, "r²SCAN+rVV10": 0.594, "RPBE": 0.394}, {"member": "Au", "note": "Its own record lists a doubt.", "PBEsol": 0.215, "r²SCAN+rVV10": 0.297, "RPBE": 0.13}, {"member": "Bi", "note": "Its own record lists a doubt.", "PBEsol": 0.807, "r²SCAN+rVV10": 0.869, "RPBE": 0.733}], "agreement": {"margin": 0.02, "all methods": {"on_each_member's_sign": {"agree": 26, "disagree": 0}, "on_each_pair's_order": {"agree": 288, "disagree": 15, "too_close_to_tell": 22}}, "r²SCAN+rVV10 against PBEsol": {"on_each_member's_sign": {"agree": 26, "disagree": 0}, "on_each_pair's_order": {"agree": 291, "disagree": 15, "too_close_to_tell": 19}, "mean_difference": 0.0323, "mean_absolute_difference_as_percent_of_the_mean_size": 10.8, "mean_absolute_difference_in_changes_between_members_as_percent_of_their_mean_size": 22.0}, "RPBE against PBEsol": {"on_each_member's_sign": {"agree": 26, "disagree": 0}, "on_each_pair's_order": {"agree": 303, "disagree": 1, "too_close_to_tell": 21}, "mean_difference": -0.0832, "mean_absolute_difference_as_percent_of_the_mean_size": 11.7, "mean_absolute_difference_in_changes_between_members_as_percent_of_their_mean_size": 11.7}}}, {"quantity": "Ehrlich–Schwoebel barrier, by exchange, in eV", "methods_and_checks": ["Plane-wave PAW in the DFT code. Sites and paths were searched on a learned potential that was corrected to each member's first method, and were converged in every semilocal one, while any hybrid's values are single points. The steps lie only four to six rows apart, and wider terraces weren't tried. That, the slab's thinness and its k-mesh can each move a small value by a large part of itself. An Ehrlich–Schwoebel barrier is the descent's saddle less that of the terrace's hop. Against 5 measured barriers along steps, r²SCAN+rVV10's median error is 35% (0.27 eV), and against 10 measured Ehrlich–Schwoebel barriers it is 0.15 eV (120% of their mean size), with 0.68 eV the worst. PBEsol's are 39% and 136%, and RPBE's 30% and 98%. Always guessing the median measured value would err by 18% and 0.05 eV (44%), so both miss our marks. It was noticed afterwards that one measured descent probably counts from a trap at the step's brink. Counted so, r²SCAN+rVV10's median error falls to 0.10 eV (85%), which still misses. Real steps have kinks, at which descent can be easier."], "members": [{"member": "Mg", "note": "Its own record lists a doubt.", "PBEsol": 0.555, "r²SCAN+rVV10": 0.513, "RPBE": 0.352}, {"member": "Al", "note": "Its own record lists a doubt, and the adatom is only metastable on the surface.", "PBEsol": 0.051, "r²SCAN+rVV10": 0.018, "RPBE": -0.021}, {"member": "Ti", "note": "Its own record lists a doubt, and the adatom is only metastable on the surface.", "PBEsol": 0.135, "r²SCAN+rVV10": 0.178, "RPBE": 0.13}, {"member": "Cr", "note": "Its own record lists a doubt.", "PBEsol": 0.133, "r²SCAN+rVV10": 0.294, "RPBE": 0.131}, {"member": "Mn", "note": "Its own record lists a doubt.", "PBEsol": 0.294, "r²SCAN+rVV10": 0.37, "RPBE": 0.21}, {"member": "Fe", "note": "Its own record lists a doubt, and the adatom is only metastable on the surface.", "PBEsol": 0.084, "r²SCAN+rVV10": 0.098, "RPBE": 0.046}, {"member": "Co", "note": "Its own record lists a doubt, and the adatom is only metastable on the surface.", "PBEsol": 0.072, "r²SCAN+rVV10": 0.176, "RPBE": 0.061}, {"member": "Ni", "note": "Its own record lists a doubt.", "PBEsol": 0.191, "r²SCAN+rVV10": 0.243, "RPBE": 0.176}, {"member": "Cu", "note": "Its own record lists a doubt.", "PBEsol": 0.37, "r²SCAN+rVV10": 0.352, "RPBE": 0.326}, {"member": "Zn", "note": "Its own record lists a doubt.", "PBEsol": 0.339, "r²SCAN+rVV10": 0.288, "RPBE": 0.279}, {"member": "Zr", "note": "Its own record lists a doubt, and the adatom is only metastable on the surface.", "PBEsol": 0.155, "r²SCAN+rVV10": 0.194, "RPBE": 0.135}, {"member": "Nb", "note": "Its own record lists a doubt, and the adatom is only metastable on the surface.", "PBEsol": 0.191, "r²SCAN+rVV10": 0.234, "RPBE": 0.178}, {"member": "Mo", "note": "Its own record lists a doubt, and the adatom is only metastable on the surface.", "PBEsol": 0.239, "r²SCAN+rVV10": 0.103, "RPBE": 0.21}, {"member": "Ru", "note": "Its own record lists a doubt, and the adatom is only metastable on the surface.", "PBEsol": -0.005, "r²SCAN+rVV10": 0.071, "RPBE": 0.003}, {"member": "Rh", "note": "Its own record lists a doubt, and the adatom is only metastable on the surface.", "PBEsol": 0.021, "r²SCAN+rVV10": 0.119, "RPBE": 0.059}, {"member": "Pd", "note": "Its own record lists a doubt.", "PBEsol": 0.291, "r²SCAN+rVV10": 0.336, "RPBE": 0.305}, {"member": "Ag", "note": "Its own record lists a doubt.", "PBEsol": 0.603, "r²SCAN+rVV10": 0.584, "RPBE": 0.549}, {"member": "In", "note": "Its own record lists a doubt.", "PBEsol": 0.468, "r²SCAN+rVV10": 0.43, "RPBE": 0.43}, {"member": "Sn", "note": "Its own record lists a doubt.", "PBEsol": 0.327, "r²SCAN+rVV10": 0.307, "RPBE": 0.264}, {"member": "Sb", "note": "Its own record lists a doubt.", "PBEsol": 0.158, "r²SCAN+rVV10": 0.146, "RPBE": 0.097}, {"member": "Hf", "note": "Its own record lists a doubt, and the adatom is only metastable on the surface.", "PBEsol": 0.133, "r²SCAN+rVV10": 0.174, "RPBE": 0.114}, {"member": "Ta", "note": "Its own record lists a doubt, and the adatom is only metastable on the surface.", "PBEsol": 0.169, "r²SCAN+rVV10": 0.205, "RPBE": 0.152}, {"member": "Ir", "note": "Its own record lists a doubt, and the adatom is only metastable on the surface.", "PBEsol": -0.193, "r²SCAN+rVV10": -0.063, "RPBE": -0.127}, {"member": "Pt", "note": "Its own record lists a doubt, and the adatom is only metastable on the surface.", "PBEsol": -0.001, "r²SCAN+rVV10": 0.03, "RPBE": 0.027}, {"member": "Au", "note": "Its own record lists a doubt.", "PBEsol": 0.332, "r²SCAN+rVV10": 0.341, "RPBE": 0.338}, {"member": "Bi", "note": "Its own record lists a doubt.", "PBEsol": 0.312, "r²SCAN+rVV10": 0.297, "RPBE": 0.236}], "agreement": {"margin": 0.02, "all methods": {"on_each_member's_sign": {"agree": 23, "disagree": 1, "too_close_to_tell": 2}, "on_each_pair's_order": {"agree": 262, "disagree": 31, "too_close_to_tell": 32}}, "r²SCAN+rVV10 against PBEsol": {"on_each_member's_sign": {"agree": 23, "disagree": 0, "too_close_to_tell": 3}, "on_each_pair's_order": {"agree": 267, "disagree": 26, "too_close_to_tell": 32}, "mean_difference": 0.0236, "mean_absolute_difference_as_percent_of_the_mean_size": 23.7, "mean_absolute_difference_in_changes_between_members_as_percent_of_their_mean_size": 35.2}, "RPBE against PBEsol": {"on_each_member's_sign": {"agree": 23, "disagree": 1, "too_close_to_tell": 2}, "on_each_pair's_order": {"agree": 291, "disagree": 9, "too_close_to_tell": 25}, "mean_difference": -0.0294, "mean_absolute_difference_as_percent_of_the_mean_size": 18.6, "mean_absolute_difference_in_changes_between_members_as_percent_of_their_mean_size": 26.4}}}, {"quantity": "energy at the step's foot, from the terrace, in eV", "methods_and_checks": ["Plane-wave PAW in the DFT code. Sites and paths were searched on a learned potential that was corrected to each member's first method, and were converged in every semilocal one, while any hybrid's values are single points. The steps lie only four to six rows apart, and wider terraces weren't tried. That, the slab's thinness and its k-mesh can each move a small value by a large part of itself. It is negative where the step's foot binds the adatom more strongly than the terrace does. It wasn't checked against measurements."], "members": [{"member": "Mg", "note": "Its own record lists a doubt.", "PBEsol": -0.827, "r²SCAN+rVV10": -0.818, "RPBE": -0.763}, {"member": "Al", "note": "Its own record lists a doubt, and the adatom is only metastable on the surface.", "PBEsol": -1.122, "r²SCAN+rVV10": -1.098, "RPBE": -1.009}, {"member": "Ti", "note": "Its own record lists a doubt, and the adatom is only metastable on the surface.", "PBEsol": -1.121, "r²SCAN+rVV10": -1.157, "RPBE": -1.041}, {"member": "Cr", "note": "Its own record lists a doubt.", "PBEsol": -1.036, "r²SCAN+rVV10": -0.874, "RPBE": -0.838}, {"member": "Mn", "note": "Its own record lists a doubt.", "PBEsol": -0.924, "r²SCAN+rVV10": -0.874, "RPBE": -0.76}, {"member": "Fe", "note": "Its own record lists a doubt, and the adatom is only metastable on the surface.", "PBEsol": -1.019, "r²SCAN+rVV10": -1.013, "RPBE": -0.865}, {"member": "Co", "note": "Its own record lists a doubt, and the adatom is only metastable on the surface.", "PBEsol": -1.013, "r²SCAN+rVV10": -0.941, "RPBE": -0.833}, {"member": "Ni", "note": "Its own record lists a doubt.", "PBEsol": -0.926, "r²SCAN+rVV10": -0.849, "RPBE": -0.724}, {"member": "Cu", "note": "Its own record lists a doubt.", "PBEsol": -0.796, "r²SCAN+rVV10": -0.793, "RPBE": -0.62}, {"member": "Zn", "note": "Its own record lists a doubt.", "PBEsol": -0.826, "r²SCAN+rVV10": -0.829, "RPBE": -0.645}, {"member": "Zr", "note": "Its own record lists a doubt, and the adatom is only metastable on the surface.", "PBEsol": -1.36, "r²SCAN+rVV10": -1.385, "RPBE": -1.235}, {"member": "Nb", "note": "Its own record lists a doubt, and the adatom is only metastable on the surface.", "PBEsol": -1.545, "r²SCAN+rVV10": -1.528, "RPBE": -1.331}, {"member": "Mo", "note": "Its own record lists a doubt, and the adatom is only metastable on the surface.", "PBEsol": -1.541, "r²SCAN+rVV10": -1.527, "RPBE": -1.297}, {"member": "Ru", "note": "Its own record lists a doubt, and the adatom is only metastable on the surface.", "PBEsol": -1.269, "r²SCAN+rVV10": -1.145, "RPBE": -0.963}, {"member": "Rh", "note": "Its own record lists a doubt, and the adatom is only metastable on the surface.", "PBEsol": -1.173, "r²SCAN+rVV10": -1.127, "RPBE": -0.901}, {"member": "Pd", "note": "Its own record lists a doubt.", "PBEsol": -0.859, "r²SCAN+rVV10": -0.825, "RPBE": -0.628}, {"member": "Ag", "note": "Its own record lists a doubt.", "PBEsol": -0.672, "r²SCAN+rVV10": -0.675, "RPBE": -0.471}, {"member": "In", "note": "Its own record lists a doubt.", "PBEsol": -0.825, "r²SCAN+rVV10": -0.808, "RPBE": -0.583}, {"member": "Sn", "note": "Its own record lists a doubt.", "PBEsol": -0.92, "r²SCAN+rVV10": -0.895, "RPBE": -0.711}, {"member": "Sb", "note": "Its own record lists a doubt.", "PBEsol": -1.003, "r²SCAN+rVV10": -0.985, "RPBE": -0.821}, {"member": "Hf", "note": "Its own record lists a doubt, and the adatom is only metastable on the surface.", "PBEsol": -1.44, "r²SCAN+rVV10": -1.484, "RPBE": -1.3}, {"member": "Ta", "note": "Its own record lists a doubt, and the adatom is only metastable on the surface.", "PBEsol": -1.662, "r²SCAN+rVV10": -1.658, "RPBE": -1.446}, {"member": "Ir", "note": "Its own record lists a doubt, and the adatom is only metastable on the surface.", "PBEsol": -1.475, "r²SCAN+rVV10": -1.315, "RPBE": -1.095}, {"member": "Pt", "note": "Its own record lists a doubt, and the adatom is only metastable on the surface.", "PBEsol": -1.133, "r²SCAN+rVV10": -1.088, "RPBE": -0.857}, {"member": "Au", "note": "Its own record lists a doubt.", "PBEsol": -0.8, "r²SCAN+rVV10": -0.772, "RPBE": -0.542}, {"member": "Bi", "note": "Its own record lists a doubt.", "PBEsol": -0.902, "r²SCAN+rVV10": -0.889, "RPBE": -0.725}], "agreement": {"margin": 0.02, "all methods": {"on_each_member's_sign": {"agree": 26, "disagree": 0}, "on_each_pair's_order": {"agree": 282, "disagree": 16, "too_close_to_tell": 27}}, "r²SCAN+rVV10 against PBEsol": {"on_each_member's_sign": {"agree": 26, "disagree": 0}, "on_each_pair's_order": {"agree": 292, "disagree": 7, "too_close_to_tell": 26}, "mean_difference": 0.0322, "mean_absolute_difference_as_percent_of_the_mean_size": 3.8, "mean_absolute_difference_in_changes_between_members_as_percent_of_their_mean_size": 17.5}, "RPBE against PBEsol": {"on_each_member's_sign": {"agree": 26, "disagree": 0}, "on_each_pair's_order": {"agree": 289, "disagree": 11, "too_close_to_tell": 25}, "mean_difference": 0.199, "mean_absolute_difference_as_percent_of_the_mean_size": 18.4, "mean_absolute_difference_in_changes_between_members_as_percent_of_their_mean_size": 24.8}}}, {"quantity": "adsorption energy at the step's foot, in eV", "methods_and_checks": ["Plane-wave PAW in the DFT code. Sites and paths were searched on a learned potential that was corrected to each member's first method, and were converged in every semilocal one, while any hybrid's values are single points. The steps lie only four to six rows apart, and wider terraces weren't tried. That, the slab's thinness and its k-mesh can each move a small value by a large part of itself. An adsorption energy is from the clean slab and the free atom, and is negative where the atom binds. Against 26 measured adsorption energies of metal atoms, nearly all on metals, r²SCAN+rVV10's median error is 26% (0.53 eV; always guessing the measured median gives 15%), and it binds too strongly in 21. That misses our mark of 10%."], "members": [{"member": "Mg", "note": "Its own record lists a doubt.", "PBEsol": -3.772, "r²SCAN+rVV10": -3.799, "RPBE": -2.999}, {"member": "Al", "note": "Its own record lists a doubt, and the adatom is only metastable on the surface.", "PBEsol": -6.148, "r²SCAN+rVV10": -6.017, "RPBE": -5.171}, {"member": "Ti", "note": "Its own record lists a doubt, and the adatom is only metastable on the surface.", "PBEsol": -7.967, "r²SCAN+rVV10": -6.946, "RPBE": -6.634}, {"member": "Cr", "note": "Its own record lists a doubt.", "PBEsol": -4.384, "r²SCAN+rVV10": -3.909, "RPBE": -3.398}, {"member": "Mn", "note": "Its own record lists a doubt.", "PBEsol": -4.908, "r²SCAN+rVV10": -4.627, "RPBE": -3.829}, {"member": "Fe", "note": "Its own record lists a doubt, and the adatom is only metastable on the surface.", "PBEsol": -5.555, "r²SCAN+rVV10": -5.152, "RPBE": -4.297}, {"member": "Co", "note": "Its own record lists a doubt, and the adatom is only metastable on the surface.", "PBEsol": -5.096, "r²SCAN+rVV10": -4.638, "RPBE": -3.812}, {"member": "Ni", "note": "Its own record lists a doubt.", "PBEsol": -4.888, "r²SCAN+rVV10": -4.567, "RPBE": -3.687}, {"member": "Cu", "note": "Its own record lists a doubt.", "PBEsol": -4.064, "r²SCAN+rVV10": -4.088, "RPBE": -3.038}, {"member": "Zn", "note": "Its own record lists a doubt.", "PBEsol": -2.98, "r²SCAN+rVV10": -3.053, "RPBE": -1.996}, {"member": "Zr", "note": "Its own record lists a doubt, and the adatom is only metastable on the surface.", "PBEsol": -9.39, "r²SCAN+rVV10": -8.512, "RPBE": -7.886}, {"member": "Nb", "note": "Its own record lists a doubt, and the adatom is only metastable on the surface.", "PBEsol": -8.542, "r²SCAN+rVV10": -7.485, "RPBE": -6.992}, {"member": "Mo", "note": "Its own record lists a doubt, and the adatom is only metastable on the surface.", "PBEsol": -6.186, "r²SCAN+rVV10": -4.936, "RPBE": -4.596}, {"member": "Ru", "note": "Its own record lists a doubt, and the adatom is only metastable on the surface.", "PBEsol": -5.946, "r²SCAN+rVV10": -5.322, "RPBE": -4.416}, {"member": "Rh", "note": "Its own record lists a doubt, and the adatom is only metastable on the surface.", "PBEsol": -5.438, "r²SCAN+rVV10": -4.772, "RPBE": -3.95}, {"member": "Pd", "note": "Its own record lists a doubt.", "PBEsol": -4.085, "r²SCAN+rVV10": -4.112, "RPBE": -2.845}, {"member": "Ag", "note": "Its own record lists a doubt.", "PBEsol": -3.361, "r²SCAN+rVV10": -3.452, "RPBE": -2.344}, {"member": "In", "note": "Its own record lists a doubt.", "PBEsol": -4.826, "r²SCAN+rVV10": -4.769, "RPBE": -3.693}, {"member": "Sn", "note": "Its own record lists a doubt.", "PBEsol": -6.129, "r²SCAN+rVV10": -5.917, "RPBE": -4.898}, {"member": "Sb", "note": "Its own record lists a doubt.", "PBEsol": -5.923, "r²SCAN+rVV10": -5.544, "RPBE": -4.629}, {"member": "Hf", "note": "Its own record lists a doubt, and the adatom is only metastable on the surface.", "PBEsol": -9.574, "r²SCAN+rVV10": -9.11, "RPBE": -8.044}, {"member": "Ta", "note": "Its own record lists a doubt, and the adatom is only metastable on the surface.", "PBEsol": -9.82, "r²SCAN+rVV10": -9.028, "RPBE": -8.14}, {"member": "W", "note": "Its own record lists a doubt, and the adatom is only metastable on the surface.", "PBEsol": -8.062, "r²SCAN+rVV10": -6.935, "RPBE": -6.417}, {"member": "Ir", "note": "Its own record lists a doubt, and the adatom is only metastable on the surface.", "PBEsol": -6.494, "r²SCAN+rVV10": -5.764, "RPBE": -4.803}, {"member": "Pt", "note": "Its own record lists a doubt, and the adatom is only metastable on the surface.", "PBEsol": -5.715, "r²SCAN+rVV10": -5.435, "RPBE": -4.253}, {"member": "Au", "note": "Its own record lists a doubt.", "PBEsol": -3.9, "r²SCAN+rVV10": -3.993, "RPBE": -2.731}, {"member": "Bi", "note": "Its own record lists a doubt.", "PBEsol": -5.479, "r²SCAN+rVV10": -5.046, "RPBE": -4.207}], "agreement": {"margin": 0.02, "all methods": {"on_each_member's_sign": {"agree": 27, "disagree": 0}, "on_each_pair's_order": {"agree": 324, "disagree": 23, "too_close_to_tell": 4}}, "r²SCAN+rVV10 against PBEsol": {"on_each_member's_sign": {"agree": 27, "disagree": 0}, "on_each_pair's_order": {"agree": 328, "disagree": 18, "too_close_to_tell": 5}, "mean_difference": 0.433, "mean_absolute_difference_as_percent_of_the_mean_size": 7.8, "mean_absolute_difference_in_changes_between_members_as_percent_of_their_mean_size": 21.6}, "RPBE against PBEsol": {"on_each_member's_sign": {"agree": 27, "disagree": 0}, "on_each_pair's_order": {"agree": 336, "disagree": 11, "too_close_to_tell": 4}, "mean_difference": 1.29, "mean_absolute_difference_as_percent_of_the_mean_size": 22.0, "mean_absolute_difference_in_changes_between_members_as_percent_of_their_mean_size": 13.5}}}]}